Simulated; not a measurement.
{"formula": "ZrAgZn2", "space_group": "Cmcm", "property": "optical response and colour of a metal", "method": {"name": "r²SCAN", "program": "dft", "known_error": "In our tests on 21 metals, its reflectance near 633 nm missed the measured one by 4 percentage points in the median, but by 19 to 28 in copper, TiN and AuAl₂, and in an earlier test by 38 in VN."}, "notes": ["The spectrum is that of independent particles, without local fields or spin–orbit coupling. The free electrons' damping isn't calculated, but taken as 0.1 eV. The transitions between bands are smeared by 0.1 eV, and their lifetimes, which would smooth peaks and dips, are left out.", "A reflectance is a flat surface's at normal incidence, and the colour is that of its mirror reflection in daylight. They and ε are means over polarisations. The film is free-standing and has that mean ε, and the sunlight is AM1.5G. The sphere is far smaller than the wavelength, and a value for a range is a mean over photon energy.", "r²SCAN puts the filled d bands of Ag too high, so any transitions from them begin too low, in a true metal by some tenths of an eV.", "The lowest plasmon is taken as the first energy at which ε₁ rises through zero with an ε₂ under 2, or under 5 if that zero is sharp. The strongest peak of energy loss can lie far higher. Over 8 eV ε₁ often grazes zero, so the plasmon can be many eV wide, and another zero could have counted. Its energy hasn't been tested against measurement."], "values": {"unscreened_plasma_energy_of_free_electrons_eV": 3.85, "least_unscreened_plasma_energy_over_polarisations_eV": 3.54, "polarisation_of_plasmon_and_onset": "along b", "lowest_plasmon_eV": 13.5, "interband_onset_eV": null, "reflectance_percent": {"450 nm": 53, "550 nm": 55, "633 nm": 55, "650 nm": 55}, "permittivity_at_633_nm": {"ε1": -1.4, "ε2": 20}, "interband_ε2": {"0.5 eV": 51, "0.75 eV": 44, "1 eV": 34, "1.25 eV": 26, "1.5 eV": 24, "2 eV": 19, "3 eV": 11, "5 eV": 11}, "plasmonic_quality_−ε1/ε2_at_633_nm": 0.07, "colour_CIELAB": {"L*": 79, "a*": -1, "b*": 2, "C*": 2}, "sunlight_absorbed_by_an_opaque_piece_percent": 42, "daylight_through_a_10_nm_film_percent": 24, "width_of_hyperbolic_range_eV": 0.0, "absorption_of_a_small_sphere_in_water_um2_per_um3": {"400 to 700 nm": 16, "700 to 1350 nm": 5.7}, "mean_interband_ε2_from_800_to_2500_nm": 35}, "structure": {"cell": {"a": 4.362, "b": 9.929, "c": 6.281}, "sites": [["Zr", "4c", 0, 0.087, 0.25], ["Ag", "4c", 0, 0.7973, 0.25], ["Zn", "8f", 0, 0.3813, 0.0516]], "relaxed_in": "r²SCAN", "starting_structure": "a guess, made by putting other elements into a known structure and scaling its cell"}, "ground_state": {"method": "r²SCAN", "program": "dft", "energy_above_hull_meV_per_atom": 113, "magnetic_order": "none"}, "notes_on_the_results": {"notes": ["The free electrons' plasma energy is 3.85 eV (3.9 along a, 4.1 along b and 3.5 along c). The plasmon is given for light polarised along b, where the crystal conducts best. That polarisation's ε₁ first rises through zero at 3.81 eV, but with an ε₂ of 4.9 that is too damped to count as a plasmon. With such a loss a zero counts only if its width is under a fifth of its energy, and this one's width is 1.95 eV. The lowest zero that is sharp, or has little loss, is the plasmon at 13.50 eV.", "Up to 8 eV, the mean ε₂ of the transitions between bands has a local peak of 11 at 4.8 eV. For light polarised along b, the ε₂ of the transitions between bands is already over 1 at 0.3 eV, the lowest energy that is looked at, so no onset is given. A clear window, in which it stays under 1 just above the plasmon, is looked for only where the plasmon lies under 5 eV.", "At 633 nm, by axis, ε is −0.68 + 19i along a, −9.5 + 24i along b and 6.0 + 19i along c. Depending on the polarisation, it reflects 53% along a, 65% along b and 48% along c, a contrast of 16 points by the unrounded values.", "Between 0.5 and 5 eV, a small sphere of it in water absorbs with its most prominent peak at 3.56 eV, where its cross-section for each volume is 46 μm² per μm³ and ε is −2.1 + 4.9i for the polarisation that absorbs most. The sphere's plasmon needs ε₁ near −3.5 and a small ε₂.", "From 1.34 eV to 4.11 eV, ε₁ is negative for one polarisation and positive for another, and that is the widest of several such stretches. But to count as hyperbolic it has to be larger in size than ε₂ in both, and no such range is 0.05 eV wide. Within that stretch it comes nearest at 2.16 eV, where ε is −0.50 + 16i along a, −8.9 + 19i along b and 7.1 + 20i along c."]}, "run_times": {"this_property": ["r²SCAN single point with independent-particle optics (8 atoms, 480 k-points, 240-point k-mesh for the optics, 107 bands, k·p interpolation between the k-points): 97 s on 4 vCPUs (Intel Xeon)."]}}